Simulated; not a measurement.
{"material": "amorphous Zr₀.₆Ba₀.₄O₁.₆ on 4H-SiC", "family": "amorphous insulators on GaN and silicon carbide", "design": {"channel": "4H-SiC", "host": "Zr", "guest": "Ba", "share": 0.4, "nitrogen": 0}, "what": "one cell of amorphous Zr₀.₆Ba₀.₄O₁.₆", "formula": "Ba15Zr22O59", "method": "Quenched from the melt with the learned potential PET-MAD, which also gave the vibrations, and relaxed with its cell in r²SCAN (our DFT code). The gap with vibrations is from one snapshot, so its difference from the gap at rest is noisy. A gap is at Γ. It passes over one filled level for every 20 anions, and up to as many empty ones that are spread over fewer than ten atoms. The optical permittivity is from r²SCAN in VASP.", "check_against_measurements": {"summary": "Barriers for holes were compared with 18 photoemission values from three groups, mostly of simple oxides on GaN. A change of insulator within one group's values was 0.63 eV off, against 1.03 eV for predicting no change, but among the metal oxides alone it was hardly better than predicting no change. Barriers for electrons failed the same check (1.6 eV off, no better than no change), and oxynitrides, the interface's own dipole and the other properties are unchecked.", "properties": {"barrier for holes": {"bar": "missed, with an error in a change of 0.63 eV, where 0.5 was allowed and predicting no change gives 1.03", "least_change_taken_as_resolved": "0.65 eV"}}, "failed": {"barrier for electrons": "an error in a change of 1.63 eV, against a bar of 0.50 and 1.60 for predicting no change"}}, "known_limit": "Against 12 measured cases on GaN and SiC, ten of this method's conduction edges were within about 0.8 eV, as often high as low. MgO's was about 3 eV too low, and that of an oxide of Al and Ti 1.5 eV too high. So a change in the barrier for electrons between insulators was no better than predicting none.", "caveats": ["By our own rule, a cell is partly crystallised if its cations' strongest Bragg peak is over half a perfect crystal's. Glassy ones have 0.15 to 0.4 of it, and some lie between.", "The hybrid's gaps of these glasses can miss those of real films by about 2 eV either way. Silica's is 9.9 eV against a measured 8.9 (Afanas'ev and Stesmans, 2000), and MgO's barriers on GaN are 2.3 eV for holes and 0.1 for electrons, against a measured 1.2 and 2.8 (Supardan and colleagues, 2019)."], "quench_ps": 13.8, "partly_crystallised": false, "density_g_cm3": 5.019, "optical_permittivity_zz": 3.658, "gap_ev": {"r2scan": 4.164, "hse06": 5.14, "dielectric_dependent_pbe0": 6.087, "dielectric_dependent_pbe0_with_vibrations": 5.87}, "cations": {"Ba": {"anions_around": 6.2, "median_bond_angstrom": 2.743}, "Zr": {"anions_around": 5.591, "median_bond_angstrom": 2.096}}, "largest_force_left_ev_angstrom": 0.041, "structure_from_learned_potential": {"lattice_angstrom": [[11.893, 0.0, 0.0], [0.0, 11.893, 0.0], [0.0, 0.0, 11.893]], "sites_fractional": [["Zr", 0.435, 0.9087, 0.7212], ["Ba", 0.5691, 0.5422, 0.8417], ["O", 0.9831, 0.0106, 0.4975], ["Ba", 0.2037, 0.1429, 0.1612], ["O", 0.6006, 0.7015, 0.4558], ["O", 0.754, 0.8459, 0.9327], ["O", 0.459, 0.5197, 0.6338], ["Ba", 0.4052, 0.11, 0.4583], ["O", 0.4664, 0.2306, 0.09], ["Zr", 0.2972, 0.3685, 0.3345], ["O", 0.4473, 0.8537, 0.5365], ["O", 0.9054, 0.6885, 0.6439], ["Ba", 0.0836, 0.2943, 0.5603], ["O", 0.7477, 0.4923, 0.5821], ["O", 0.1958, 0.4611, 0.4316], ["O", 0.5389, 0.2002, 0.6336], ["O", 0.8446, 0.6482, 0.3977], ["O", 0.8612, 0.0777, 0.9889], ["O", 0.4987, 0.7604, 0.0865], ["O", 0.4171, 0.7435, 0.7445], ["Ba", 0.1682, 0.012, 0.8688], ["O", 0.3117, 0.1861, 0.9495], ["Zr", 0.9178, 0.0796, 0.1549], ["O", 0.7398, 0.285, 0.7643], ["Zr", 0.6534, 0.1379, 0.73], ["O", 0.3583, 0.9947, 0.1112], ["Zr", 0.4891, 0.6818, 0.5922], ["O", 0.1706, 0.8507, 0.9988], ["O", 0.0536, 0.8892, 0.7221], ["Zr", 0.4514, 0.0852, 0.997], ["Ba", 0.5409, 0.6105, 0.2507], ["Zr", 0.1303, 0.977, 0.5836], ["Zr", 0.7609, 0.6607, 0.5369], ["Zr", 0.7195, 0.9851, 0.0047], ["O", 0.5897, 0.969, 0.6625], ["O", 0.1352, 0.1256, 0.6603], ["O", 0.6788, 0.4361, 0.2657], ["Zr", 0.845, 0.1063, 0.4997], ["O", 0.0455, 0.9776, 0.1778], ["O", 0.6402, 0.6963, 0.6725], ["O", 0.3356, 0.6511, 0.4988], ["Ba", 0.8996, 0.6671, 0.9599], ["Ba", 0.8677, 0.3503, 0.2957], ["Zr", 0.4684, 0.8866, 0.1821], ["O", 0.2434, 0.9712, 0.4504], ["O", 0.2541, 0.2132, 0.3485], ["O", 0.1435, 0.7923, 0.5437], ["Ba", 0.8132, 0.8776, 0.7285], ["O", 0.2312, 0.3991, 0.7114], ["O", 0.0253, 0.4621, 0.9653], ["O", 0.0905, 0.6537, 0.8357], ["O", 0.5549, 0.1988, 0.3161], ["O", 0.2948, 0.9776, 0.6755], ["Zr", 0.0655, 0.7204, 0.6772], ["Zr", 0.3812, 0.358, 0.9994], ["Zr", 0.575, 0.3272, 0.1943], ["O", 0.2495, 0.4727, 0.9414], ["O", 0.5767, 0.0156, 0.1083], ["O", 0.0304, 0.4695, 0.2243], ["O", 0.783, 0.505, 0.847], ["O", 0.5775, 0.9301, 0.3188], ["Ba", 0.0534, 0.6084, 0.3829], ["Zr", 0.1106, 0.805, 0.1467], ["Zr", 0.1225, 0.486, 0.8143], ["Zr", 0.8229, 0.42, 0.7134], ["Zr", 0.1332, 0.4836, 0.0978], ["O", 0.456, 0.4111, 0.3068], ["O", 0.6139, 0.086, 0.8931], ["O", 0.3566, 0.3446, 0.5123], ["O", 0.4576, 0.3618, 0.8574], ["O", 0.8454, 0.1116, 0.3165], ["O", 0.1813, 0.642, 0.1161], ["O", 0.9887, 0.226, 0.1334], ["O", 0.96, 0.7471, 0.1462], ["O", 0.6819, 0.0575, 0.451], ["Zr", 0.2933, 0.4944, 0.5772], ["Ba", 0.346, 0.2279, 0.7301], ["Ba", 0.8624, 0.3024, 0.9711], ["Zr", 0.6705, 0.0824, 0.2698], ["O", 0.9882, 0.3994, 0.7387], ["O", 0.4068, 0.968, 0.8772], ["O", 0.7154, 0.2183, 0.1589], ["O", 0.7664, 0.8444, 0.5155], ["O", 0.3852, 0.7965, 0.2955], ["O", 0.5068, 0.4491, 0.0755], ["Ba", 0.8949, 0.8521, 0.3332], ["Ba", 0.5777, 0.3693, 0.4968], ["O", 0.7959, 0.0811, 0.6617], ["Ba", 0.3173, 0.7118, 0.953], ["O", 0.1506, 0.7868, 0.3138], ["Zr", 0.6128, 0.8985, 0.4883], ["Zr", 0.2792, 0.8077, 0.4259], ["O", 0.8749, 0.2671, 0.5085], ["O", 0.1431, 0.5722, 0.6378], ["O", 0.2566, 0.3738, 0.1572], ["O", 0.7776, 0.9674, 0.1688]]}, "structure_after_r2scan": {"lattice_angstrom": [[12.058, 0.04, 0.276], [0.04, 11.875, -0.129], [0.276, -0.129, 11.585]], "sites_fractional": [["Zr", 0.425, 0.9208, 0.715], ["Ba", 0.5791, 0.5242, 0.8322], ["O", 0.9869, 0.0136, 0.5105], ["Ba", 0.2103, 0.145, 0.1574], ["O", 0.5965, 0.7073, 0.4488], ["O", 0.7638, 0.8472, 0.9446], ["O", 0.4508, 0.5273, 0.6405], ["Ba", 0.408, 0.1043, 0.4384], ["O", 0.5088, 0.2699, 0.0619], ["Zr", 0.3071, 0.3768, 0.3363], ["O", 0.4429, 0.8629, 0.5404], ["O", 0.9141, 0.6755, 0.5981], ["Ba", 0.0967, 0.2771, 0.5481], ["O", 0.7522, 0.4781, 0.5592], ["O", 0.2002, 0.4739, 0.4378], ["O", 0.5025, 0.1552, 0.6259], ["O", 0.8331, 0.6128, 0.3674], ["O", 0.887, 0.0737, 0.9907], ["O", 0.5145, 0.7758, 0.0801], ["O", 0.4328, 0.761, 0.7549], ["Ba", 0.0978, 0.9999, 0.8998], ["O", 0.3283, 0.1969, 0.9727], ["Zr", 0.9296, 0.0964, 0.1624], ["O", 0.6922, 0.2768, 0.705], ["Zr", 0.6283, 0.1162, 0.7293], ["O", 0.3801, 0.0111, 0.1002], ["Zr", 0.4887, 0.6856, 0.5957], ["O", 0.1902, 0.8417, 0.9972], ["O", 0.0268, 0.8792, 0.7348], ["Zr", 0.4762, 0.1108, 0.9949], ["Ba", 0.5334, 0.6137, 0.2292], ["Zr", 0.1246, 0.9706, 0.6059], ["Zr", 0.7601, 0.6491, 0.5158], ["Zr", 0.7393, 0.9938, 0.0126], ["O", 0.6009, 0.9455, 0.6594], ["O", 0.12, 0.1195, 0.6852], ["O", 0.6911, 0.4501, 0.1781], ["Zr", 0.8503, 0.1078, 0.5209], ["O", 0.051, 0.9828, 0.1676], ["O", 0.6429, 0.6767, 0.6638], ["O", 0.3414, 0.6579, 0.4996], ["Ba", 0.8641, 0.6428, 0.9981], ["Ba", 0.8497, 0.3856, 0.3191], ["Zr", 0.479, 0.902, 0.1781], ["O", 0.2436, 0.9734, 0.4735], ["O", 0.2575, 0.2228, 0.3489], ["O", 0.1395, 0.7881, 0.5499], ["Ba", 0.7928, 0.8544, 0.7279], ["O", 0.2087, 0.3905, 0.6964], ["O", 0.0095, 0.4547, 0.9776], ["O", 0.0122, 0.6357, 0.8343], ["O", 0.5851, 0.2145, 0.335], ["O", 0.2668, 0.9553, 0.7172], ["Zr", 0.0491, 0.7162, 0.6843], ["Zr", 0.3743, 0.3786, 0.9913], ["Zr", 0.5959, 0.3197, 0.1945], ["O", 0.2277, 0.46, 0.9349], ["O", 0.5917, 0.0336, 0.1161], ["O", 0.0275, 0.4585, 0.243], ["O", 0.7779, 0.4617, 0.8345], ["O", 0.5716, 0.9502, 0.3259], ["Ba", 0.0507, 0.6145, 0.3851], ["Zr", 0.1184, 0.7959, 0.1441], ["Zr", 0.0974, 0.4809, 0.8144], ["Zr", 0.8192, 0.388, 0.6828], ["Zr", 0.1232, 0.4692, 0.1029], ["O", 0.4692, 0.4097, 0.2885], ["O", 0.6527, 0.1033, 0.906], ["O", 0.3607, 0.3531, 0.5068], ["O", 0.4448, 0.3609, 0.8389], ["O", 0.861, 0.1221, 0.3323], ["O", 0.1729, 0.6283, 0.122], ["O", 0.01, 0.2317, 0.1229], ["O", 0.9657, 0.7501, 0.1499], ["O", 0.7002, 0.0476, 0.4602], ["Zr", 0.2909, 0.4992, 0.5874], ["Ba", 0.3193, 0.2106, 0.7479], ["Ba", 0.8523, 0.301, 0.9717], ["Zr", 0.6898, 0.0837, 0.2838], ["O", 0.9825, 0.3883, 0.729], ["O", 0.4655, 0.0451, 0.8315], ["O", 0.7416, 0.2113, 0.1645], ["O", 0.7686, 0.8294, 0.5008], ["O", 0.3832, 0.8174, 0.2912], ["O", 0.4551, 0.5179, 0.0307], ["Ba", 0.9148, 0.8664, 0.3387], ["Ba", 0.5648, 0.3495, 0.5356], ["O", 0.7877, 0.0677, 0.6782], ["Ba", 0.3322, 0.6865, 0.9521], ["O", 0.1535, 0.7939, 0.3156], ["Zr", 0.6167, 0.8921, 0.4859], ["Zr", 0.2785, 0.8094, 0.4316], ["O", 0.8814, 0.2712, 0.5375], ["O", 0.1751, 0.5982, 0.6902], ["O", 0.259, 0.3779, 0.1598], ["O", 0.7918, 0.973, 0.1804]]}, "run_times": ["r²SCAN and HSE06 on the channel's crystal in our DFT code (8 atoms): 8 s on 16 vCPUs (Intel Xeon).", "melt, quench and vibrations of the glass with PET-MAD, 6 runs (96 atoms): 1,383 to 2,391 s each on 4 vCPUs (AMD EPYC).", "r²SCAN relaxation of the glass in our DFT code, 6 runs (96 atoms): 155 to 1,213 s each on 16 vCPUs (Intel Xeon).", "levels of the glass in our DFT code, once with HSE06 and twice with dielectric-dependent PBE0, 6 runs (96 atoms): 317 to 532 s each on 16 vCPUs (Intel Xeon).", "melt and quench of the insulator on the channel with PET-MAD, 10 runs (271 atoms): 1,001 to 1,258 s each on 16 vCPUs (Intel Xeon).", "r²SCAN relaxation of the stack in our DFT code, 10 runs (367 atoms): 200 to 498 s each on 16 vCPUs (Intel Xeon)."]}